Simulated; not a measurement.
{"formula": "SiI2Br", "space_group": "C2/m", "property": "relaxed structure and formation energy", "method": {"name": "r²SCAN+rVV10", "program": "our DFT code", "known_error": "On crystals of molecules or chains in our tests, it missed measured formation enthalpies by 0.07 eV per atom and volumes by 3% on average. Its competing phases and elements may have used any of our builds. Put on one zero, their energies agreed within 0.13 meV per atom in nine of ten, but about one magnetic run in fifty ended in another state."}, "notes": ["The values with spin–orbit coupling rest on a further run, with no atom moved. All the others leave it out. In our tests on six compounds, our DFT code and VASP differed by 0.01 eV per atom on average in the coupling's effect on the formation energy.", "The hull is built from a list of measured and predicted phases of these elements, in the same method. Most of those were relaxed by a learned potential and then loosely by DFT, which in a few left the potential's cell as it was.", "The cohesive energy is relative to free atoms, and not to free molecules.", "Our list of phases has no other structure of this formula, so none was compared.", "In a crystal of molecules, the gap in r²SCAN+rVV10 was typically 35 to 45% narrower than by G₀W₀ in our tests.", "With spin–orbit coupling a gap in r²SCAN+rVV10 is usually too narrow, so it needn't be nearer the real one than the gap without."], "values": {"formation_energy_eV_per_atom": -0.532, "energy_above_hull_meV_per_atom": 8, "cohesive_energy_eV_per_atom": 2.83, "band_gap_eV": 3.34, "gap_is_direct": false, "least_direct_gap_eV": 3.45, "density_g_per_cm3": 3.87, "volume_Å3_per_atom": 38.82, "magnetic_order": "none", "formation_energy_with_spin_orbit_eV_per_atom": -0.521, "band_gap_with_spin_orbit_eV": 3.12, "least_direct_gap_with_spin_orbit_eV": 3.23, "dimensions_of_bonding": 0, "is_polar": false, "nearest_neighbours_Å": {"Si–Br": 2.21, "Si–I": 2.44}, "neighbours": {"Si": "1 Br at 2.21 Å, 1 Si at 2.33 Å and 2 I at 2.44 Å [SiBrI₂, with angles of 111°]", "I": "1 Si at 2.44 Å", "Br": "1 Si at 2.21 Å"}, "lowest_mixture_of_other_formulas": [{"formula": "SiI3", "space_group": "R-3", "share_of_atoms": 0.667, "formation_energy_eV_per_atom": -0.393, "structure_is_from": "the Materials Project"}, {"formula": "SiBr4", "space_group": "Pa-3", "share_of_atoms": 0.312, "formation_energy_eV_per_atom": -0.888, "structure_is_from": "the Materials Project"}, {"formula": "Si", "share_of_atoms": 0.021}], "energy_above_that_mixture_meV_per_atom": 8}, "structure": {"cell": {"a": 6.836, "b": 12.452, "c": 7.51, "beta": 103.66}, "sites": [["Si", "4i", 0.0462, 0, 0.1598], ["I", "8j", 0.2445, 0.1612, 0.2588], ["Br", "4i", 0.2344, 0, 0.7413]], "relaxed_in": "r²SCAN+rVV10", "before_relaxation": {"source": "a calculated one, made by putting other elements into a structure from the Materials Project or the Crystallography Open Database and relaxing it with the learned potential PET-OMat", "space_group": "C2/m", "cell": {"a": 7.521, "b": 13.371, "c": 8.375, "beta": 107.1}, "sites": [["Si", "4i", 0.0527, 0, 0.1476], ["I", "8j", 0.239, 0.1513, 0.2419], ["Br", "4i", 0.1963, 0, 0.7593]]}}, "notes_on_the_results": {"notes": ["DFT reaches this structure both by itself and after a learned potential has taken the relaxation's first steps. No distortion of lower symmetry was looked for, except any that an order of spins or orbitals brings, so the crystal may be unstable against one.", "The strongest bonds, judged by their lengths, form separate Si₂I₄Br₂ groups, and the shortest contact between those is I–I at 4.07 Å.", "The formation energy is relative to diamond Si, solid I₂ and solid Br₂.", "No moments survive from a start with parallel spins.", "The band gap is indirect, from the zone-boundary point k = (0, 1, 0) to a point near k = (0.64, 0, −0.05). The least direct gap lies at a point near k = (0.33, 1, 0). Here k is in the reciprocal axes of the conventional cell."]}, "run_times": {"relaxation_and_ground_state": ["Our DFT code, r²SCAN+rVV10 single point, 3 runs (8 atoms): from 11 s (30 k-points, spin-polarised) to 14 s (3×3×3 k-mesh) on 4 vCPUs (Intel Xeon), summing to 37 s.", "Our DFT code, r²SCAN+rVV10 relaxation, 2 runs (8 atoms): 18 s (3×3×3 k-mesh, 2 steps) and 19 s (30 k-points, 8 steps) on 4 vCPUs (Intel Xeon).", "Our DFT code, r²SCAN+rVV10 relaxation, 2 runs (8 atoms): 7 s (3×3×3 k-mesh, 7 steps) and 9 s (120 k-points, 2 steps) on 16 vCPUs (Intel Xeon).", "Our DFT code, r²SCAN+rVV10 single point with band energies (8 atoms, 30 k-points, bands at 79 k-points): 9 s on 16 vCPUs (Intel Xeon).", "Our DFT code, r²SCAN+rVV10 single point with band energies (8 atoms, 30 k-points, bands at 41 k-points): 14 s on 4 vCPUs (Intel Xeon).", "Our DFT code, r²SCAN+rVV10+SOC single point with band energies, 2 runs (8 atoms, 3×3×3 k-mesh): 8 s (bands at 14 k-points) and 10 s (with a search for the band edges over many further k-points) on 16 vCPUs (Intel Xeon).", "Together these used 17 vCPU-minutes."]}}